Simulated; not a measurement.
{"formula": "NaRhSe2", "space_group": "P-3m1", "property": "effective masses", "method": {"name": "r²SCAN without spin–orbit coupling or phonons, as the bare bands' conductivity masses, averaged over each edge's carriers at 300 K", "program": "The DFT code and BoltzTraP2 26.3.1", "known_error": "We have no test on the edges of a gap that may lie between d levels, whose masses depend strongly on the functional."}, "notes": ["A carrier's mass is the harmonic mean over directions.", "The distance to the next band is the least at one k-point, among the states within 0.1 eV of the edge.", "Coordinates of k are in the reciprocal axes of the conventional cell."], "caution": "Some of these results are doubtful; see the notes after them.", "structure": {"cell": {"a": 3.781, "c": 6.592}, "sites": [["Na", "1a", 0, 0, 0], ["Rh", "1b", 0, 0, 0.5], ["Se", "2d", "1/3", "2/3", 0.3091]], "relaxed_in": "r²SCAN", "starting_structure": "a calculated one, made by putting other elements into a structure from the Materials Project or the Crystallography Open Database and relaxing it with the learned potential PET-OMat"}, "values": {"electron_mass_mₑ": 0.34, "electron_masses_by_direction_mₑ": {"in the ab plane": 0.3, "along c": 0.45}, "electron_density_of_states_mass_mₑ": 1.1, "effective_density_of_conduction_states_at_300_K_per_cm3": 3e+19, "conduction_bottom_at": "near k = (0.27, 0, 0.32)", "distance_to_the_next_conduction_band_eV": 1.23, "hole_mass_mₑ": 1.5, "hole_masses_by_direction_mₑ": {"in the ab plane": 1.2, "along c": 2.8}, "hole_density_of_states_mass_mₑ": 6.8, "effective_density_of_valence_states_at_300_K_per_cm3": 4.4e+20, "valence_top_at": "near k = (0.08, 0.08, 0.5)", "distance_to_the_next_valence_band_eV": 0.18}, "ground_state": {"method": "r²SCAN", "program": "dft", "energy_above_hull_meV_per_atom": 0, "magnetic_order": "none"}, "notes_on_the_results": {"notes": ["HSE06 puts the valence top near k = (0.14, 0.14, 0), so the holes' masses may differ from these.", "The gap of these bands, 0.90 eV, is well under HSE06's with spin–orbit coupling, 1.54, but HSE06 can overstate the gaps of such compounds, so either may be the nearer.", "The remaining notes are on the crystal's structure and ground state.", "At its size, the gap in r²SCAN is typically 20 to 40% too narrow, by our tests, and can be under half the real one."]}, "run_times": {"this_property": ["r²SCAN single point with band energies, 6 runs (4 atoms, 320 k-points): from 7 s (bands at 2 k-points) to 15 s (bands at 320 k-points) on 4 vCPUs (Intel Xeon), summing to 66 s.", "BoltzTraP2, band interpolation and Boltzmann transport (4 atoms, 5 bands, 570 irreducible k-points): 15 s on 4 vCPUs (AMD EPYC).", "Together these used 5.4 vCPU-minutes."]}}